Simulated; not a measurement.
{"formula": "Ca2Pd2Cd", "space_group": "Immm", "property": "relaxed structure and formation energy", "method": {"name": "r²SCAN", "program": "dft", "known_error": "On alloys and other crystals with few anions or none in our tests, it missed measured formation enthalpies by 0.05 eV per atom and volumes by 1.5% on average. Its competing phases and elements may have used one too. Put on one zero, their energies agreed within 0.13 meV per atom in nine of ten, but about one magnetic run in fifty ended in another state."}, "notes": ["A learned potential took the relaxation's first steps, and DFT finished it. No distortion of lower symmetry was looked for, except any that an order of spins or orbitals brings, so the crystal may be unstable against one.", "The hull is built from a list of measured and predicted phases of these elements, in the same method. Most of those were relaxed by a learned potential and then loosely by DFT, which in a few left the potential's cell as it was.", "In our tests the cohesive energies of 22 transition metals missed by 0.4 eV per atom on average, and a compound carries its elements' errors in proportion.", "The states at the Fermi level are averaged over about 0.1 eV.", "Our list of phases has no other structure of this formula, so none was compared."], "values": {"formation_energy_eV_per_atom": -0.677, "energy_above_hull_meV_per_atom": 0, "cohesive_energy_eV_per_atom": 3.36, "band_gap_eV": 0.0, "states_at_fermi_level_per_eV_per_atom": 0.4, "unenhanced_sommerfeld_coefficient_mJ_per_K2_per_mol_of_atoms": 0.95, "density_g_per_cm3": 5.95, "volume_Å3_per_atom": 22.64, "magnetic_order": "none", "dimensions_of_bonding": 3, "is_polar": false, "nearest_neighbours_Å": {"Pd–Pd": 2.71, "Pd–Cd": 2.74, "Ca–Pd": 3.03}, "neighbours": {"Ca": "6 Pd (2 at 3.03 and 4 at 3.13 Å), 4 Cd (2 at 3.40 and 2 at 3.42 Å) and 5 Ca (1 at 3.47 and 4 at 3.79 Å)", "Pd": "2 Pd at 2.71 and 3.19 Å, 2 Cd at 2.74 Å and 6 Ca (2 at 3.03 and 4 at 3.13 Å)", "Cd": "4 Pd at 2.74 Å and 8 Ca (4 at 3.40 and 4 at 3.42 Å) [distorted icosahedron]"}, "lowest_mixture_of_other_formulas": [{"formula": "Ca3Pd3Cd", "space_group": "Cmcm", "share_of_atoms": 0.7, "formation_energy_eV_per_atom": -0.668, "structure_is_from": "Alexandria"}, {"formula": "CaPdCd", "space_group": "Pnma", "share_of_atoms": 0.3, "formation_energy_eV_per_atom": -0.627, "structure_is_from": "the Materials Project"}], "energy_above_that_mixture_meV_per_atom": -22}, "structure": {"cell": {"a": 4.449, "b": 5.903, "c": 8.621}, "sites": [["Ca", "4i", 0, 0, 0.2985], ["Pd", "4g", 0, 0.2703, 0], ["Cd", "2b", 0, 0.5, 0.5]], "relaxed_in": "r²SCAN", "before_relaxation": {"source": "a calculated one from the Materials Project", "space_group": "Immm", "cell": {"a": 4.476, "b": 5.905, "c": 8.615}, "sites": [["Ca", "4i", 0, 0, 0.2985], ["Pd", "4g", 0, 0.2703, 0], ["Cd", "2b", 0, 0.5, 0.5]]}}, "notes_on_the_results": {"notes": ["The formation energy is relative to fcc Ca, fcc Pd (ferromagnetic in r²SCAN, unlike the real metal; the moments lower it by about 10 meV per atom) and hcp Cd.", "The relaxed crystal is itself among the listed phases, one from the Materials Project, and the Materials Project or the COD lists a sample in its space group.", "No lower state came from starting with parallel spins."]}, "run_times": {"relaxation_and_ground_state": ["r²SCAN single point, 5 runs (5 atoms): from 7 s (75 k-points, spin-polarised) to 15 s (256 k-points, spin-polarised, light settings) on 4 vCPUs, summing to 54 s.", "r²SCAN relaxation (5 atoms, 432 k-points, 4 steps): 19 s on 4 vCPUs (AMD EPYC).", "r²SCAN single point with band energies (5 atoms, 576 k-points, bands at 322 k-points): 10 s on 16 vCPUs (AMD EPYC).", "Together these used 7.5 vCPU-minutes."]}}